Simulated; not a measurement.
{"property": "binding of a point defect to a dislocation", "host": "Si", "host_structure": "diamond-cubic", "dislocation": "30° Shockley partial", "burgers_vector": "1/6⟨112⟩, 2.22 Å long", "line": "⟨110⟩", "glide_plane": "{111}", "form": "glide set, with its core atoms paired along the line", "defect": "interstitial Pd", "series": ["Interstitials at the 30° Shockley partial in Si, by defect", "Interstitial Pd at the dislocations of Si, by dislocation", "Interstitial Pd at the 30° Shockley partial in diamond-cubic elements, by host"], "definition": "The defect's energy in the perfect crystal less that at its best place found at the core, each over the same cell without it, so that a positive value means attraction. The defect is defined by the atoms added and removed, and may take any shape. The main value has the Fermi level at the middle of each method's own gap, and on each side the charge that HSE06 makes stable there, among those found. The cores' own bands keep their filling.", "cell": "A periodic cell of 576 atoms, 15.4 Å long along the line, has two straight dislocations of opposite sign, joined by a ribbon of intrinsic stacking fault. Each lies 18 Å from the nearest other, and the cell was strained to cancel its mean stress, except along the line. One dislocation takes the defect.", "method": "Plane-wave PAW DFT in our DFT code, at 0 K, with no vibrations or spin–orbit coupling. Every run has a cutoff of 330 eV (the middle of its fade, and below the program's default for many elements) and Gaussian smearing of 0.01 eV. r²SCAN relaxed the structures, at its own lattice. The values in HSE06 and a dielectric-dependent r²SCAN hybrid (8.5% exact exchange, which is 1/ε∞ in r²SCAN) are single points on those. Each supercell's energy follows our DFT code's search for lower electronic states, magnetic ones included. The reference is a perfect supercell of 576 atoms with the same length along the line. Forces are under 0.02 eV/Å, at the k-point (¼, ¼, ¼). Charged cells have Kumagai and Oba's correction, with r²SCAN's static permittivity (a mean of 11.7), and the two cells are aligned by the potential at the atoms farthest from the cores. A charge counts only where our own test finds its carriers bound to the defect, and not spread through the cell or along a core. A carrier that only a hybrid's own relaxation would trap is missed.", "search": "At the core the learned potential PET-MAD made 96 relaxations, from unlike hollows and other places and from random leaps. At each charge of the main search another learned potential relaxed 76 starts. In 40 more in all, the interstitial had changed places with a near atom. DFT relaxed 5 structures: the lowest of those, and at other charges its own lowest. The perfect crystal was searched likewise, with 5 in DFT.", "known_errors": "This kind of calculation missed its small check against measurements. In Si, r²SCAN binds neutral O 44% and neutral B 90% more strongly than measured, and neutral Au 53% more weakly, though measurements average over sites. A weaker check of sites, mostly against images of nitride alloys, passed with 9 of 10: in eight cases in GaN, AlN and diamond (four from one experiment) r²SCAN puts the solute on the observed side of the core, as its size alone would, and in GaN it picks the dislocation that gathers more Al, but not the one that gathers more Mg. Binding energies in other hosts, and the charge levels, are unchecked. In 15 repeats, a cell with 1.8 times the atoms changed r²SCAN's binding by 0.025 eV (3%) on average, and by up to 0.08 eV (20%) for a charged dopant in GaAs. In 5, a longer line changed it by 0.016 eV (1%) on average. In 29 random cases, two searches from different seeds, one twice as wide and neither with exchanges of atoms, gave main values within 0.05 eV in 25. For a vacancy and an interstitial in SiC they differed by 0.6 and 0.7 eV (19 and 66%). In 6 cases the energy at some charge differed by over 0.1 eV, so the other charges and the levels are less sure. On 67 bindings in 14 semiconductors, r²SCAN in VASP differed by 0.024 eV (2%) on average, and at most by 0.18 eV (43%), for Cu in InP. That leaves out five in which VASP ended in another spin state, and those in which it gave no value. In 58 tests of r²SCAN, PBEsol and RPBE on small cells, these settings gave forces within 0.5% of those at 600 eV with the default cores.", "charge": {"at_the_core": 0, "in_the_perfect_crystal": 0}, "binding_energy_eV": {"r²SCAN": 0.78, "HSE06": 0.76, "dielectric-dependent r²SCAN hybrid": 0.81}, "agreement": "All find attraction. They span 0.05 eV, or 6% of their mean size.", "by_charge": {"+2": {"r²SCAN at the core": "leaves holes in a band", "r²SCAN in the perfect crystal": "leaves holes in a band"}, "0": {"r²SCAN at the core": "6 Si at 2.35–2.55 Å, 0.0 μB", "r²SCAN in the perfect crystal": "10 Si at 2.46–2.76 Å, 0.0 μB", "binding_eV": {"r²SCAN": 0.78, "HSE06": 0.76}}, "−2": {"r²SCAN at the core": "not calculated", "r²SCAN in the perfect crystal": "leaves electrons in a band"}}, "charge_levels": {"about": "Transitions between the charges that count, in eV above the perfect crystal's valence edge, so with no shallow, hydrogen-like ones. HSE06 has only the charges that r²SCAN makes stable in or near its gap, at the core or in the crystal. The core's are given only within the window in which the clean core stays neutral, as judged by the clean array's bands and by opening a bond to trap two carriers.", "r²SCAN": {"crystal's_gap": 0.77, "in_the_perfect_crystal": "none found", "window": [0.14, 0.73], "at_the_core": "none found", "binding_eV_with_the_Fermi_level_at_the_window's_ends": [0.78, 0.78]}, "HSE06": {"crystal's_gap": 1.15, "in_the_perfect_crystal": "none found", "window": [0.16, 1.11], "at_the_core": "none found", "binding_eV_with_the_Fermi_level_at_the_window's_ends": [0.76, 0.76]}}, "by_place": {"about": "r²SCAN's binding at each unlike place that it relaxed, with the charge 0 there and in the perfect crystal.", "columns": ["x from the core's middle (Å)", "y", "the clean site's volume (% over the crystal's)", "nearest atoms", "binding (eV)"], "rows": [[0.0, -1.1, 3.7, "6 Si at 2.35–2.55 Å", 0.78], [-0.6, 1.4, 1.6, "7 Si at 2.45–3.00 Å", 0.64], [0.5, 1.2, 2.1, "7 Si at 2.48–2.94 Å", 0.53], [0.2, -1.1, 3.8, "7 Si at 2.46–2.91 Å", 0.46]]}, "structures_in_r²SCAN": {"about": "Of the main states. Atoms are given in Å from the guest, with z along the line, and at the core y normal to {111}. The crystal's nearest neighbours are 2.36 Å apart. An interstitial's clean site is the six nearest atoms of the clean cell. A Löwdin charge depends on its basis, and suits only a comparison of the two places.", "clean_core": {"period_ang": 7.7, "in_7.70_ang_of_line": {"rings_of_3_4_5_or_7_atoms": {"5": 3}, "atoms_without_their_four_usual_neighbours": {}}, "shortest_and_longest_bonds_ang": {"Si–Si": [2.31, 2.46]}, "least_and_greatest_bond_angle_deg": [90, 126]}, "at_the_core": {"ang_from_the_core's_middle": 1.1, "side": "away from the extra half-plane (stretched)", "clean_site's_Voronoi_volume_percent_over_the_crystal's": 3.7, "electron's_potential_energy_at_the_clean_site_over_the_far_atoms'_eV": -0.1, "nearest_atoms": "6 Si at 2.35–2.55 Å", "host_atoms_that_moved_over_0.3_bonds": 0, "Lowdin_charge_e": 0.39, "moment_added_to_the_cell_muB": 0.0, "atoms": ["Pd 0.00 0.00 0.00", "Si 2.15 0.95 0.12", "Si -0.01 2.04 1.22", "Si 1.87 -1.45 -0.33", "Si -0.61 -2.22 -0.76", "Si -2.11 1.00 0.83", "Si -1.76 -1.43 1.17", "Si -1.76 -1.40 -2.73", "Si -3.05 1.76 -1.21", "Si -1.88 0.95 -3.12", "Si -0.53 -2.16 3.15", "Si 2.91 -2.24 1.62", "Si 3.15 1.75 -1.84", "Si 0.05 1.95 3.63", "Si 1.75 -1.42 3.51", "Si 3.26 1.73 2.02"]}, "in_the_perfect_crystal": {"nearest_atoms": "10 Si at 2.46–2.76 Å", "host_atoms_that_moved_over_0.3_bonds": 0, "Lowdin_charge_e": 0.43, "moment_added_to_the_cell_muB": 0.0, "relaxation_volume_from_the_cell's_pressure_ang3": 7.8, "atoms": ["Pd 0.00 0.00 0.00", "Si -2.31 -0.83 0.00", "Si 0.01 2.46 0.00", "Si 1.17 -0.82 2.00", "Si 1.17 -0.82 -2.00", "Si -2.23 1.58 0.00", "Si -1.11 -1.59 1.94", "Si 1.13 1.58 1.94", "Si -1.11 -1.59 -1.94", "Si 1.13 1.58 -1.94", "Si 2.25 -1.59 0.00"]}}, "run_times": ["r²SCAN relaxation of the host alone in the dipole's cell, with a search for lower electronic states, in our DFT code (576 atoms): 293 s on 32 vCPUs (AMD EPYC).", "a search of a defect's sites and shapes, with the learned potential PET-MAD, 2 runs (576 atoms): 228 to 304 s each on 16 vCPUs (AMD EPYC, Intel Xeon).", "r²SCAN relaxation of the defect in the dipole's cell, with a search for lower electronic states, in our DFT code, 5 runs (577 atoms): 34 to 41 s each on one H100.", "relaxations with a learned potential, and not DFT, 8 runs (577 atoms): 5 to 20 s each on one shared H100.", "HSE06 single point of the defect in the dipole's cell, with a search for lower electronic states, in our DFT code (577 atoms): 54 s on one H100.", "HSE06 single point of the host alone in the dipole's cell, with a search for lower electronic states, in our DFT code (576 atoms): 46 s on one H100.", "r²SCAN relaxation of carriers that the clean core traps, in the dipole's cell, with a search for lower electronic states, in our DFT code, 2 runs (576 atoms): 335 to 360 s each on 32 vCPUs (AMD EPYC).", "dielectric-dependent r²SCAN hybrid single point of the defect in the dipole's cell, with a search for lower electronic states, in our DFT code (577 atoms): 67 s on one H100.", "dielectric-dependent r²SCAN hybrid single point of the host alone in the dipole's cell, with a search for lower electronic states, in our DFT code (576 atoms): 57 s on one H200.", "r²SCAN relaxation of the host alone in the perfect supercell, with a search for lower electronic states, in our DFT code (576 atoms): 321 s on 32 vCPUs (AMD EPYC).", "r²SCAN relaxation of the defect in the perfect supercell, with a search for lower electronic states, in our DFT code, 5 runs (577 atoms): 36 to 53 s each on one H100.", "HSE06 single point of the defect in the perfect supercell, with a search for lower electronic states, in our DFT code (577 atoms): 53 s on one H100.", "HSE06 single point of the host alone in the perfect supercell, with a search for lower electronic states, in our DFT code (576 atoms): 47 s on one H100.", "dielectric-dependent r²SCAN hybrid single point of the defect in the perfect supercell, with a search for lower electronic states, in our DFT code (577 atoms): 66 s on one H100.", "dielectric-dependent r²SCAN hybrid single point of the host alone in the perfect supercell, with a search for lower electronic states, in our DFT code (576 atoms): 56 s on one H200."]}